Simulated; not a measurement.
{"formula": "YbPO4", "space_group": "I4_1/amd", "property": "a calculation that gave no result", "of": "the electronic and static permittivities, Born charges and optical vibrations at Γ", "method": {"name": "the dielectric response, starting from the crystal as relaxed in r²SCAN+D3", "program": "our DFT code", "in_general": "Perturbation theory gives the electronic permittivity and, except in most magnets, the Born charges. Where it can't take the ground state's functional, another stands in. Harmonic vibrations give the ions' part. Against measurements, r²SCAN's electronic permittivity was typically 5% off (HSE06's 2%), at worst 31% high or 66% low, and the top frequency 3%. Across 120 crystals, r²SCAN's static permittivity was typically 4% off below 20, and 21% above. Our DFT code gives the electrons' response and force constants. A repeat uses VASP. Our own scripts take slopes where runs give only forces or Berry phases, impose symmetry and sum rules, find the modes, and apply Gonze and Lee's formulas."}, "notes": ["Its times may leave out other runs that it had begun."], "structure": {"origin_choice": 2, "cell": {"a": 6.802, "c": 5.957}, "sites": [["Yb", "4a", 0, 0.75, 0.125], ["P", "4b", 0, 0.25, 0.375], ["O", "16h", 0, 0.0736, 0.2134]], "relaxed_in": "r²SCAN+D3", "starting_structure": "a measured one from the Crystallography Open Database"}, "notes_on_the_results": {"notes": ["The electrons did not reach self-consistency."]}, "run_times": {"this_calculation": ["Our DFT code, r²SCAN+D3 finite-difference Γ-point phonons with their ground state, with its SCF unconverged (12 atoms, 192 k-points, spin-polarised): 7.4 min on 16 vCPUs (Intel Xeon).", "Our DFT code, r²SCAN+D3 single point with Berry-phase polarisation, 8 runs (12 atoms, 7×7×7 k-mesh, spin-polarised): 26 s to 8.5 min each on 16 vCPUs, summing to 26 min.", "Our DFT code, r²SCAN+D3 single point with Berry-phase polarisation, with its SCF unconverged, 3 runs (12 atoms, 7×7×7 k-mesh, spin-polarised): 1.8 to 4.1 min each on 16 vCPUs, summing to 9.2 min.", "Together these used 11 vCPU-hours."]}}